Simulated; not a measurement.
{"formula": "Ag3(AsF6)Cl2", "space_group": "C2/m", "property": "band gap", "method": {"name": "HSE06, without phonons or spin–orbit coupling, but for the values that name the coupling", "program": "dft", "known_error": "In our tests on 80 compounds of Cu or Ag, HSE06 missed the measured gap by 0.35 eV on average, and was usually too narrow."}, "notes": ["Coordinates of k are in the reciprocal axes of the conventional cell."], "structure": {"cell": {"a": 13.465, "b": 6.637, "c": 4.651, "beta": 94.53}, "sites": [["Ag", "2a", 0, 0, 0], ["Ag", "4f", 0.25, 0.25, 0.5], ["As", "2d", 0, 0.5, 0.5], ["Cl", "4i", 0.1842, 0, 0.1413], ["F", "4i", 0.4058, 0, 0.7345], ["F", "8j", 0.0636, 0.3129, 0.7041]], "relaxed_in": "r²SCAN", "starting_structure": "a calculated one from the Alexandria database"}, "values": {"band_gap_eV": 3.29, "gap_type": "indirect, but nearly direct", "valence_top_at": "zone-boundary point k = (1, 0, −0.5)", "conduction_bottom_at": "Γ", "least_direct_gap_eV": 3.32, "least_direct_gap_at": "Γ", "band_gap_with_spin_orbit_eV": 3.25}, "ground_state": {"method": "r²SCAN", "program": "dft", "energy_above_hull_meV_per_atom": 1, "band_gap_eV": 2.2, "magnetic_order": "none"}, "notes_on_the_results": {"notes": ["The gap with spin–orbit coupling is HSE06's, less the 0.04 eV that the coupling takes from the gap in r²SCAN on this structure."]}, "run_times": {"this_property": ["HSE06 single point with band energies (12 atoms, 48 k-points, bands at 3 k-points): 14 s on 16 vCPUs (AMD EPYC).", "r²SCAN+SOC single point with band energies (12 atoms, 48 k-points, with a search for the band edges over many further k-points): 12 s on 16 vCPUs (AMD EPYC).", "Together these used 6.9 vCPU-minutes.", "Of these, the runs added for a study of the band edges with spin–orbit coupling (methods run: r²SCAN+SOC) used 3.2 vCPU-minutes.", "A calculation may also rest on runs that weren't added for it."]}}